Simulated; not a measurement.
{"formula": "K2BaThS4", "space_group": "P2/m", "property": "orbital make-up of the electronic states", "method": {"name": "r²SCAN+rVV10, with Löwdin's projections of the states", "program": "our DFT code", "known_error": "In our tests on 61 crystals, our DFT code and VASP agreed within 0.05 eV on a centre and 1 point on a share nine times in ten, but another choice of orbitals often changes a share by 10 to 60% of itself, and typically moves a centre by 0.1 eV, or by 0.3 for an early metal's d and 0.7 for a metal's p."}, "notes": ["Our DFT code projects the states on free atoms' orbitals, made orthogonal by Löwdin's method, and our own script averages over energy, so counts and shares are approximate.", "A shell's centre is the mean energy of the middle 80% of its filled states, over all its element's atoms, and its marks are the means around their 10% and 90% points. Its count includes its share of the bonds, so a formally empty shell has one too.", "Energies are from the valence-band top, and states are counted down to −12 eV, or −17 for K 3p, Ba 5p, Th 6d and S 3p. A shell may have gaps between its marks, so its centre is a mean and needn't be a level. Weight in a distant band can pull a mark far out, and the centre too.", "The shares of the highest filled and the lowest empty state are means over any states that are degenerate with them. Those within 0.3 eV can differ, since a flatter band nearby can outweigh that state.", "In reality the 5f states of Th are much changed by spin–orbit coupling and by correlation, which are left out, so their figures are only a rough guide.", "The rest of the states lies in shells that aren't named, such as most elements' outer s, or in no orbital, as between the atoms. Most metals' empty p shells aren't projected on, so their neighbours' counts and shares take in part of that weight.", "The empty d shell of Ba is projected on for the shares, and not for the counts.", "The d shells of Ba and Th are wide enough to take in part of the neighbours' states, so their weight in the filled states can be too high.", "The f shell of Th is empty in the free atom, so its count is mixed in from other states, and its weight in the filled states depends much on the projection.", "r²SCAN puts the empty f levels of Th too low, so their share of the lowest empty states can be too high.", "These states are calculated without spin–orbit coupling, which would split Ba 5p, Th 5f and Th 6d.", "The remaining notes are on the crystal's structure and ground state.", "The gap in r²SCAN+rVV10 is typically 20 to 30% too narrow, by our tests."], "structure": {"cell": {"a": 7.662, "b": 4.322, "c": 7.661, "beta": 109.04}, "sites": [["K", "1a", 0, 0, 0], ["K", "1e", 0.5, 0.5, 0], ["Ba", "1f", 0, 0.5, 0.5], ["Th", "1g", 0.5, 0, 0.5], ["S", "2m", 0.2742, 0, 0.7159], ["S", "2n", 0.2869, 0.5, 0.289]], "relaxed_in": "r²SCAN+rVV10", "starting_structure": "a calculated one from the Alexandria database"}, "values": {"filled_shells": {"K 3p": {"electrons_per_atom": 6.0, "centre_eV": -12.74, "lower_mark_eV": -13.3, "upper_mark_eV": -12.0}, "Ba 5p": {"electrons_per_atom": 6.0, "centre_eV": -11.36, "lower_mark_eV": -12.0, "upper_mark_eV": -9.8}, "Th 6d": {"electrons_per_atom": 2.2, "centre_eV": null, "lower_mark_eV": null, "upper_mark_eV": -1.1}, "Th 5f": {"electrons_per_atom": 0.6, "centre_eV": -0.81, "lower_mark_eV": -3.8, "upper_mark_eV": -0.3}, "S 3p": {"electrons_per_atom": 5.0, "centre_eV": -1.13, "lower_mark_eV": -2.2, "upper_mark_eV": -0.3}}, "shares_within_0.3_eV_of_the_valence_band_top_percent": {"S 3p": 91, "Th 5f": 2, "Th 6d": 2, "Ba 5d": 1, "the rest": 4}, "shares_within_0.3_eV_of_the_conduction_band_bottom_percent": {"Th 6d": 60, "Ba 5d": 11, "S 3p": 7, "Th 5f": 4, "the rest": 18}, "shares_of_the_highest_filled_state_percent": {"S 3p": 96, "Th 6d": 1, "the rest": 3}, "shares_of_the_lowest_empty_state_percent": {"Th 6d": 60, "Ba 5d": 16, "S 3p": 6, "the rest": 18}}, "ground_state": {"method": "r²SCAN+rVV10", "program": "our DFT code", "energy_above_hull_meV_per_atom": 31, "magnetic_order": "none"}, "notes_on_the_results": {"notes": ["Part of Th 6d lies far down, among the s bands, which pull its lower mark down to −11.1 eV, and can pull its centre too, which comes out at −2.97 eV, so neither is given as a value.", "The highest energy at which K 3p holds most of the states is −12.05 eV, with no empty range between that and the next filled states. The highest energy at which Ba 5p holds most of the states is −11.20 eV, with no empty range between that and the next filled states."]}, "run_times": {"this_property": ["Our DFT code, r²SCAN+rVV10 single point with density of states, 2 runs (8 atoms, 96 k-points, 832-point k-mesh for the density of states): 30 to 34 s each on 16 vCPUs (Intel Xeon).", "Of these, the runs added for the analysis of the shells (methods run: r²SCAN+rVV10) used 9.1 vCPU-minutes.", "Of these, the runs added for the analysis of the band edges (methods run: r²SCAN+rVV10) used 8.0 vCPU-minutes.", "A calculation may also rest on runs that weren't added for it."]}}